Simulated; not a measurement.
{"formula": "Ni(O2)F", "space_group": "C222_1", "property": "relaxed structure and formation energy", "method": {"name": "r²SCAN+U (U = 2.4 eV on Ni)", "program": "dft", "known_error": "On oxides and halides with a U in our tests, it missed measured formation enthalpies by 0.03 eV per atom and volumes by 1% on average. Its competing phases and elements may have used any of our builds. Put on one zero, their energies agreed within 0.13 meV per atom in nine of ten, but about one magnetic run in fifty ended in another state."}, "notes": ["A learned potential took the relaxation's first steps, and DFT finished it. No distortion of lower symmetry was looked for, except any that an order of spins or orbitals brings, so the crystal may be unstable against one.", "The hull is built from a list of measured and predicted phases of these elements, in the same method. Most of those were relaxed by a learned potential and then loosely by DFT, which in a few left the potential's cell as it was.", "The energies of the metals with a U, and of O₂, F₂ and Cl₂, each have a shift that is fitted to measured formation enthalpies.", "In our tests on fluorides of Cr and Co, the method favoured the metal's higher valence by about 0.2 eV per metal atom, which bears on the energy above the hull.", "The states at the Fermi level are averaged over about 0.1 eV.", "The formation energy is relative to Ni's fitted energy, O₂'s fitted energy and F₂'s fitted energy.", "r²SCAN+U can choose the wrong magnetic order, or give one to a crystal that really has none."], "caution": "Some of these results are doubtful; see the notes after them.", "structure": {"cell": {"a": 5.266, "b": 6.251, "c": 4.828}, "sites": [["Ni", "4b", 0, 0.1991, 0.25], ["O", "8c", 0.158, 0.3954, 0.9788], ["F", "4a", 0.1514, 0, 0]], "relaxed_in": "r²SCAN+U (U = 2.4 eV on Ni)", "before_relaxation": {"source": "a calculated one from the Alexandria database", "space_group": "C222_1", "cell": {"a": 5.396, "b": 6.354, "c": 4.908}, "sites": [["Ni", "4b", 0, 0.198, 0.25], ["O", "8c", 0.155, 0.3961, 0.9776], ["F", "4a", 0.1484, 0, 0]]}}, "values": {"formation_energy_eV_per_atom": -0.988, "energy_above_hull_meV_per_atom": 190, "band_gap_eV": 0.0, "states_at_fermi_level_per_eV_per_atom": 0.12, "unenhanced_sommerfeld_coefficient_mJ_per_K2_per_mol_of_atoms": 0.28, "density_g_per_cm3": 4.58, "volume_Å3_per_atom": 9.93, "magnetic_order": "ferromagnetic", "kind_of_order_is_decided_in_this_method": true, "net_moment_μB_per_formula_unit": 1.0, "dimensions_of_bonding": 3, "is_polar": false, "nearest_neighbours_Å": {"O–O": 1.32, "Ni–F": 1.91}, "neighbours": {"Ni": "2 F at 1.91 Å and 4 O (2 at 1.98 and 2 at 2.19 Å) [NiF₂O₄ octahedron, uneven bonds, angles 78 to 103°]", "O": "1 O at 1.32 Å and 2 Ni at 1.98 and 2.19 Å", "F": "2 Ni at 1.91 Å (131° apart)"}, "shortest_distances_of_other_pairs_Å": {"Ni–Ni": 3.47}, "lowest_mixture_of_other_formulas": [{"formula": "NiF2", "space_group": "P4_2/mnm", "share_of_atoms": 0.375, "formation_energy_eV_per_atom": -2.309, "structure_is_from": "the Materials Project"}, {"formula": "O2", "share_of_atoms": 0.357}, {"formula": "Ni7O8", "space_group": "Fm-3m", "share_of_atoms": 0.268, "formation_energy_eV_per_atom": -1.166, "structure_is_from": "our own calculations"}], "energy_above_that_mixture_meV_per_atom": 190}, "notes_on_the_results": {"notes": ["Through its 4 O and 2 F, Ni shares corners with 6 Ni (Ni–F/O–Ni 121 to 131°).", "Another structure of this formula, one from Alexandria in space group Pmn2_1, lies 82 meV per atom below the crystal. That structure has a formation energy of −1.070 eV per atom and 10.2 Å³ per atom, and is listed with 8 atoms in its primitive cell. On its own mesh of k-points, that structure's gap is zero in r²SCAN+U (a full calculation may find another magnetic order, and a gap that differs by about 1 eV).", "Occupations of the d shells' natural orbitals, out of 1 for each spin, with U = 2.4 eV on Ni: Ni, majority 1.00, 0.99 × 2, 0.97, 0.93 and minority 1.00 × 2, 0.99, 0.18, 0.13.", "The electrons with a U may settle in several states, and this is the lowest that a search found in this cell.", "Its electrons could fill whole bands, but these overlap the next by at least 0.85 eV. The crystal's O₂ or O₃ groups have unpaired electrons, which r²SCAN+U spreads into a band. The superoxides of K, Rb and Cs are really insulators (Kováčik et al., 2012, arXiv:1206.1423), and this crystal may well be one too."]}, "run_times": {"relaxation_and_ground_state": ["The learned potential PET-OMat, first guess at the structure, which DFT may not use (8 atoms): 9 s on 4 vCPUs (AMD EPYC).", "r²SCAN+U single point, 11 runs: from 10 s (8 atoms, 60 k-points, spin-polarised, light settings) to 25 s (16 atoms, 160 k-points, spin-polarised, light settings) on 4 vCPUs (AMD EPYC), summing to 3.3 min.", "r²SCAN+U single point, 12 runs (spin-polarised): from 12 s (16 atoms, 160 k-points, light settings) to 64 s (32 atoms, 288 k-points) on 16 vCPUs (AMD EPYC), summing to 4.3 min.", "r²SCAN+U search for the lowest filling of the orbitals, 2 runs (8 atoms, 32 k-points, spin-polarised, light settings): 8 to 16 s each on 4 vCPUs (AMD EPYC).", "r²SCAN+U relaxation, 4 runs (spin-polarised): from 18 s (16 atoms, 120 k-points, 7 steps) to 63 s (32 atoms, 120 k-points, 6 steps) on 16 vCPUs (AMD EPYC), summing to 2.6 min.", "r²SCAN+U single point with band energies, 2 runs (8 atoms, 1,152 k-points, spin-polarised): 17 s (bands at 18 k-points) and 22 s (bands at 406 k-points) on 16 vCPUs (AMD EPYC).", "Together these used 2.3 vCPU-hours."]}}